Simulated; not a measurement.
{"material": "amorphous SiO₂/largely crystalline HfO₂ with an oxide layer of 75% U and 25% Te", "family": "dipole layers between amorphous silica and largely crystalline hafnia", "design": {"dopant": "Te", "codopant": "U", "share": 75}, "added_cations_1e14_per_cm2": {"Te": 1.81, "U": 5.44}, "method": "Learned potentials made this structure. NEP89 quenched the two films, and PET-MAD relaxed them, and then, with every mass set to 25 u, melted the middle of the stack at 5000 K, held it at 3200 K for 4.5 ps, cooled it to 1400 K in 9 ps and then to 100 K, and relaxed it. r²SCAN at 500 eV (PAW, Γ point, dipole correction) then relaxed it for up to 12 steps, towards 0.12 eV/Å. Atoms tagged 0 stayed where the potentials put them, and those tagged 2 moved as one body. The undoped stacks' and crystalline oxides' values were calculated beforehand in the DFT code, with the same PAW files. A threshold shift is the vacuum step of a blank, which is the same stack with a layer of HfO₂, less this stack's.", "check_against_measurements": "This method missed its check: for six elements, differences between mean shifts were 0.32 V off, where 0.25 was allowed and predicting no change gives 0.44. That supports a large change's direction, and not its size. The other quantities are unchecked. No measured shift was compared for Te. No measured shift was compared for U.", "limits": "There is no silicon channel, gate metal or fixed charge, and the layer was put at the interface by hand. The potentials have no explicit long-range electrostatics. PET-MAD's energies favour large dipoles more than r²SCAN's do, so it probably exaggerates differences between layers. The slab's free faces can set its gap. The melt's height is fixed by an assumed volume for each oxide, which the added thickness mostly repeats.", "note": "This is one small glass. Its step scatters from glass to glass by 0.6 to 1.2 V, depending on the layer, so only the mean of many is a prediction. A state's shares are as the DFT code divides it among the atoms, and another division would give other shares.", "zero_of_the_shifts": "The blank only adds HfO₂ to HfO₂, which should shift nothing, yet its vacuum step lies 0.26 ± 0.05 V from that of the stack with no layer, for an unknown cause. So the zero of these shifts is unsure by about that much, and those from the blank were mostly more negative than the measured ones.", "threshold_shift_of_all_cells_V": {"mean": -0.305, "standard_error": 0.071, "cells": 121, "mean_from_the_stack_with_no_layer": -0.029}, "r2SCAN": {"vacuum_step_hafnia_less_silica_eV": -1.972, "slab_gap_eV": 1.806, "highest_filled_state_shares": {"O": 0.89, "Si": 0.01, "Hf": 0.01, "U": 0.09, "Te": 0.0}, "lowest_empty_state_shares": {"O": 0.16, "Si": 0.0, "Hf": 0.01, "U": 0.82, "Te": 0.0}, "threshold_shift_V": 0.973, "largest_force_left_eV_per_angstrom": 0.154, "dopants": {"Te": {"effective_coordination_number": 2.96, "oxygen_bond_angstrom": 1.878, "share_of_its_oxygens_on_Si": 0.17, "share_of_its_oxygens_on_Hf": 0.5}, "U": {"effective_coordination_number": 4.35, "oxygen_bond_angstrom": 1.99, "share_of_its_oxygens_on_Si": 0.3, "share_of_its_oxygens_on_Hf": 0.37}}, "Si_O_Si_bridges": 42, "oxygens_on_one_Si": 12, "O_O_bonds": 0}, "structure_from_the_learned_potentials": {"cell_angstrom": [10.5, 10.5, 31.0], "elements": "O O Si Si Si Si O Si O O O Si O O O O O O O O Si Si Si Si O O O O O O O Si O O O O O O Si O Si O O O Si Si Si Si O O Si Si Si O O O Si O O O O O O Si Si Si O O O O O O Hf O O O Hf O Hf O O Hf Hf O Hf O O O O Hf O Hf Hf O O O O O O O O O O O O O O O O Hf O O Hf Hf O Hf O O O O Hf Hf Hf O Hf Hf Hf Hf O O O O O O Hf O O O O Hf Hf O O Hf O U O O O O O O O U O O O U O Te O O U O U O Te O O O U O O O", "tags": "010000111110011101010010010000100010011011011011111011111011000100110000112111222221222122211122112221212111111212222112121212211211222112112121111111111111111111111111111111", "positions_angstrom": [[1.488, 1.186, 7.179], [3.472, 0.862, 10.629], [5.208, 3.607, 6.523], [2.001, 6.512, 8.744], [0.108, 1.765, 7.873], [2.524, 10.424, 6.953], [0.578, 0.27, 20.116], [9.482, 2.923, 12.933], [4.532, 5.135, 10.314], [9.14, 7.09, 13.48], [7.488, 3.397, 20.04], [10.142, 4.735, 8.173], [2.964, 9.984, 8.472], [9.043, 0.402, 10.521], [4.784, 9.313, 10.106], [0.065, 2.029, 12.126], [0.076, 7.246, 5.379], [7.355, 0.618, 20.095], [6.92, 10.474, 6.392], [5.644, 3.6, 15.189], [5.449, 0.636, 6.725], [6.545, 5.991, 6.665], [4.635, 5.891, 11.765], [3.738, 6.014, 6.388], [5.057, 3.62, 8.139], [6.776, 4.117, 10.187], [7.717, 6.801, 5.909], [5.443, 2.107, 6.046], [2.614, 6.814, 5.555], [1.752, 9.341, 6.021], [2.329, 7.288, 10.057], [5.653, 4.68, 9.203], [9.348, 0.839, 7.364], [1.266, 7.563, 7.748], [9.346, 8.312, 10.796], [9.539, 5.99, 7.353], [3.376, 6.123, 7.973], [4.132, 3.255, 19.727], [8.269, 4.462, 10.661], [9.103, 8.836, 6.494], [5.618, 8.784, 11.372], [0.348, 1.846, 9.455], [10.342, 3.314, 7.393], [8.437, 3.351, 11.785], [5.081, 5.019, 14.663], [9.23, 7.217, 6.309], [2.553, 10.493, 11.74], [6.64, 9.523, 17.275], [5.587, 7.173, 11.475], [9.17, 4.288, 9.352], [10.466, 1.089, 10.827], [4.172, 0.146, 9.351], [2.151, 7.408, 11.642], [10.154, 4.233, 13.569], [8.649, 5.912, 11.242], [0.652, 6.975, 12.006], [9.525, 7.11, 11.901], [7.96, 9.428, 8.589], [1.064, 10.464, 11.128], [7.091, 9.348, 11.139], [6.523, 4.466, 6.097], [3.907, 4.44, 5.96], [3.986, 0.092, 6.206], [8.368, 9.472, 10.2], [1.427, 7.761, 6.131], [8.323, 10.082, 7.162], [5.178, 5.027, 13.03], [3.164, 6.333, 12.285], [5.176, 6.732, 6.198], [1.083, 5.178, 8.784], [6.45, 5.825, 8.315], [5.37, 0.556, 8.345], [5.689, 9.766, 20.329], [0.284, 0.501, 16.733], [7.523, 4.336, 23.798], [9.42, 8.281, 21.244], [9.256, 4.499, 20.15], [9.234, 5.77, 21.943], [7.524, 8.117, 25.177], [0.529, 6.87, 23.596], [4.024, 4.341, 23.808], [5.774, 5.452, 24.081], [4.022, 8.12, 25.183], [9.235, 4.402, 18.136], [5.774, 0.208, 24.09], [0.524, 4.34, 23.808], [9.273, 1.571, 25.57], [3.828, 1.107, 15.97], [2.273, 1.576, 25.577], [4.023, 2.872, 25.201], [5.774, 1.573, 25.568], [2.41, 9.829, 20.199], [7.544, 2.003, 21.543], [9.348, 3.054, 21.688], [2.274, 9.268, 25.614], [2.274, 4.02, 25.621], [5.72, 3.093, 21.739], [2.276, 5.728, 21.934], [9.27, 4.016, 25.619], [0.526, 9.594, 23.798], [4.016, 1.622, 23.614], [5.685, 0.522, 21.986], [2.272, 6.825, 25.561], [0.567, 3.271, 19.819], [7.522, 1.618, 23.612], [2.042, 8.254, 21.403], [3.995, 0.669, 20.003], [5.79, 8.246, 21.789], [5.823, 5.754, 21.887], [7.546, 7.192, 21.445], [0.519, 3.356, 16.151], [4.012, 6.87, 23.597], [0.508, 1.846, 21.455], [0.526, 8.118, 25.182], [5.776, 9.264, 25.609], [2.274, 0.214, 24.095], [7.524, 9.591, 23.791], [3.396, 8.915, 15.222], [8.807, 6.921, 16.394], [4.022, 9.595, 23.798], [9.705, 5.696, 14.81], [0.524, 2.871, 25.202], [5.817, 4.565, 20.189], [9.275, 6.821, 25.549], [2.271, 4.548, 20.112], [9.274, 5.452, 24.081], [2.273, 5.458, 24.086], [4.029, 1.99, 21.554], [2.287, 3.057, 21.589], [5.777, 4.018, 25.62], [5.774, 2.206, 17.53], [2.331, 0.514, 21.963], [5.772, 6.824, 25.548], [0.525, 1.623, 23.615], [7.524, 2.869, 25.198], [4.052, 8.582, 20.046], [5.754, 1.374, 13.905], [9.272, 9.261, 25.607], [8.177, 4.642, 15.538], [0.476, 7.005, 21.532], [9.275, 0.208, 24.091], [6.496, 7.912, 17.344], [7.522, 6.864, 23.594], [4.02, 7.132, 21.473], [0.973, 6.113, 15.78], [7.0, 2.016, 15.279], [6.399, 10.247, 15.816], [9.232, 0.538, 21.89], [5.878, 6.198, 15.38], [8.166, 9.905, 17.803], [7.37, 8.622, 19.913], [8.249, 2.121, 16.628], [2.7, 8.876, 12.012], [4.399, 10.283, 14.482], [8.632, 2.009, 13.964], [5.522, 10.15, 18.272], [3.479, 5.018, 15.186], [4.039, 1.841, 17.904], [7.579, 5.918, 19.892], [2.646, 5.989, 16.609], [0.562, 5.8, 19.969], [5.199, 9.354, 12.836], [9.034, 9.918, 19.691], [2.391, 9.621, 18.125], [10.305, 2.572, 17.578], [2.901, 0.626, 13.171], [0.91, 9.287, 17.026], [10.428, 8.711, 18.604], [2.23, 1.865, 18.168], [2.4, 4.65, 17.914], [7.323, 5.958, 17.051], [9.394, 1.594, 18.871], [5.975, 4.985, 18.0], [4.011, 5.77, 20.023]]}, "structure_after_r2SCAN": {"cell_angstrom": [10.5, 10.5, 31.0], "elements": "O O Si Si Si Si O Si O O O Si O O O O O O O O Si Si Si Si O O O O O O O Si O O O O O O Si O Si O O O Si Si Si Si O O Si Si Si O O O Si O O O O O O Si Si Si O O O O O O Hf O O O Hf O Hf O O Hf Hf O Hf O O O O Hf O Hf Hf O O O O O O O O O O O O O O O O Hf O O Hf Hf O Hf O O O O Hf Hf Hf O Hf Hf Hf Hf O O O O O O Hf O O O O Hf Hf O O Hf O U O O O O O O O U O O O U O Te O O U O U O Te O O O U O O O", "tags": "010000111110011101010010010000100010011011011011111011111011000100110000112111222221222122211122112221212111111212222112121212211211222112112121111111111111111111111111111111", "positions_angstrom": [[1.488, 1.186, 7.179], [3.438, 0.883, 10.601], [5.208, 3.607, 6.523], [2.001, 6.512, 8.744], [0.108, 1.765, 7.873], [2.524, 10.424, 6.953], [0.508, 1.403, 19.894], [9.595, 3.273, 12.897], [4.593, 5.198, 10.355], [9.088, 7.315, 13.262], [7.362, 4.363, 19.886], [10.142, 4.735, 8.173], [2.964, 9.984, 8.472], [8.986, 0.518, 10.553], [4.831, 9.362, 10.134], [0.011, 2.317, 11.987], [0.076, 7.246, 5.379], [7.248, 1.557, 19.915], [6.92, 10.474, 6.392], [5.433, 4.012, 15.499], [5.449, 0.636, 6.725], [6.545, 5.991, 6.665], [4.618, 5.964, 11.8], [3.738, 6.014, 6.388], [5.057, 3.62, 8.139], [6.806, 4.097, 10.139], [7.717, 6.801, 5.909], [5.443, 2.107, 6.046], [2.614, 6.814, 5.555], [1.752, 9.341, 6.021], [2.384, 7.32, 10.03], [5.653, 4.68, 9.203], [9.348, 0.839, 7.364], [1.266, 7.563, 7.748], [9.507, 8.468, 10.638], [9.539, 5.99, 7.353], [3.376, 6.123, 7.973], [3.946, 4.232, 19.497], [8.254, 4.592, 10.627], [9.103, 8.836, 6.494], [5.657, 8.878, 11.418], [0.389, 1.815, 9.44], [10.342, 3.314, 7.393], [8.359, 3.703, 11.957], [4.954, 5.352, 14.698], [9.23, 7.217, 6.309], [2.536, 10.569, 11.749], [6.81, 10.151, 17.139], [5.534, 7.285, 11.627], [9.234, 4.258, 9.408], [10.425, 1.197, 10.843], [4.172, 0.146, 9.351], [2.151, 7.472, 11.602], [10.34, 4.594, 13.404], [8.59, 6.127, 11.003], [0.649, 7.006, 11.904], [9.54, 7.244, 11.714], [7.96, 9.428, 8.589], [0.991, 10.602, 11.315], [7.181, 9.271, 11.158], [6.523, 4.466, 6.097], [3.907, 4.44, 5.96], [3.986, 0.092, 6.206], [8.398, 9.551, 10.169], [1.427, 7.761, 6.131], [8.323, 10.082, 7.162], [5.131, 5.101, 13.093], [3.134, 6.392, 12.287], [5.176, 6.732, 6.198], [1.083, 5.178, 8.784], [6.45, 5.825, 8.315], [5.37, 0.556, 8.345], [5.57, 10.703, 20.096], [0.134, 1.388, 16.736], [7.392, 5.358, 23.599], [9.305, 9.286, 21.158], [9.113, 5.476, 20.017], [9.105, 6.764, 21.754], [7.393, 9.139, 24.978], [0.397, 7.892, 23.397], [3.892, 5.364, 23.609], [5.643, 6.475, 23.882], [3.89, 9.142, 24.984], [9.042, 5.26, 17.974], [5.643, 1.231, 23.891], [0.392, 5.363, 23.608], [9.142, 2.593, 25.371], [4.038, 1.631, 15.809], [2.141, 2.598, 25.378], [3.892, 3.894, 25.002], [5.642, 2.595, 25.369], [2.248, 10.79, 19.964], [7.36, 2.981, 21.338], [9.224, 4.024, 21.509], [2.142, 10.29, 25.415], [2.142, 5.043, 25.422], [5.556, 4.081, 21.517], [2.143, 6.735, 21.725], [9.139, 5.038, 25.42], [0.395, 10.617, 23.599], [3.885, 2.645, 23.415], [5.546, 1.532, 21.758], [2.141, 7.848, 25.362], [0.449, 4.228, 19.584], [7.391, 2.64, 23.413], [1.914, 9.258, 21.238], [3.868, 1.636, 19.686], [5.648, 9.232, 21.58], [5.697, 6.747, 21.688], [7.392, 8.133, 21.269], [0.234, 4.375, 16.022], [3.88, 7.893, 23.398], [0.43, 2.896, 21.271], [0.394, 9.14, 24.983], [5.644, 10.286, 25.41], [2.142, 1.236, 23.896], [7.392, 10.613, 23.592], [3.665, 9.399, 15.224], [8.85, 7.362, 16.099], [3.89, 10.617, 23.599], [9.789, 6.048, 14.639], [0.392, 3.893, 25.003], [5.672, 5.527, 19.974], [9.143, 7.843, 25.35], [2.155, 5.55, 19.892], [9.142, 6.474, 23.882], [2.142, 6.48, 23.887], [3.891, 2.939, 21.299], [2.163, 4.067, 21.39], [5.645, 5.04, 25.421], [5.766, 2.828, 17.83], [2.238, 1.503, 21.734], [5.64, 7.846, 25.349], [0.394, 2.645, 23.416], [7.392, 3.891, 24.999], [3.897, 9.565, 19.86], [5.962, 1.982, 13.712], [9.141, 10.284, 25.408], [8.064, 5.108, 15.244], [0.378, 7.99, 21.332], [9.144, 1.23, 23.892], [6.7, 8.54, 17.07], [7.39, 7.887, 23.395], [3.879, 8.125, 21.278], [1.03, 6.944, 15.397], [7.079, 2.625, 15.105], [6.62, 10.893, 15.67], [9.127, 1.486, 21.666], [5.757, 6.64, 15.227], [8.325, 10.567, 17.719], [7.317, 9.59, 19.816], [8.097, 2.848, 16.605], [2.68, 8.95, 11.992], [4.579, 10.769, 14.4], [8.888, 2.416, 14.089], [5.634, 10.726, 18.069], [3.367, 5.475, 15.2], [4.011, 2.838, 17.609], [7.453, 6.86, 19.712], [2.628, 6.828, 16.326], [0.397, 6.747, 19.797], [5.269, 9.67, 12.801], [8.983, 10.88, 19.691], [2.392, 10.711, 17.856], [10.158, 3.471, 17.489], [2.943, 0.779, 13.142], [0.812, 10.196, 17.02], [10.691, 9.668, 18.796], [2.207, 2.994, 17.591], [2.172, 5.727, 17.77], [7.297, 6.525, 16.771], [9.208, 2.548, 18.794], [5.884, 5.712, 17.842], [3.891, 6.758, 19.824]]}, "run_times": ["melt and quench of 2 cells with the learned potential PET-MAD, 64 runs (174 atoms): 2,227 to 6,177 s each on 4 vCPUs (AMD EPYC, Intel Xeon).", "r²SCAN relaxation, 127 runs (174 atoms): 573 to 6,241 s each on 16 vCPUs (AMD EPYC, Intel Xeon).", "HSE06 single point, 4 runs (174 atoms): 844 to 1,177 s each on 16 vCPUs (AMD EPYC)."]}